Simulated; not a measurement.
{"formula": "RbK6O2", "space_group": "P-1", "property": "magnetic ground state among collinear orders", "method": {"name": "r²SCAN+rVV10", "program": "dft", "known_error": "On metals with no moment on V to Ni or in an f shell in our tests, it told rightly whether a magnet has a net moment or is an antiferromagnet in 4 of 7, gave moments to 7 of 18 that have no magnetic order, and made weak magnets' moments several times too large. Its competing phases and elements may have used any of our builds. Put on one zero, their energies agreed within 0.13 meV per atom in nine of ten, but about one magnetic run in fifty ended in another state."}, "caution": "Some of these results are doubtful; see the notes after them.", "values": {"magnetic_order": "antiferromagnetic", "kind_of_order_is_decided_in_this_method": null, "net_moment_μB_per_formula_unit": 0.0, "list_of_orders": [{"order": "spins opposed in all of the K–K pairs at 3.29 Å and none at 4.32 Å", "energy_meV_per_magnetic_atom": -15.1}, {"order": "an opposed order", "energy_meV_per_magnetic_atom": -10.8}, {"order": "spins opposed in all of the O–Rb pairs at 6.03 Å and half at 6.21 Å", "energy_meV_per_magnetic_atom": -7.6}, {"order": "parallel spins", "energy_meV_per_magnetic_atom": 0}]}, "structure": {"cell": {"a": 6.979, "b": 11.875, "c": 12.23, "alpha": 84.47, "beta": 77.8, "gamma": 73.37}, "sites": [["Rb", "2i", 0.2194, 0.2288, 0.264], ["K", "2i", 0.0182, 0.684, 0.0956], ["K", "2i", 0.0599, 0.3689, 0.6335], ["K", "2i", 0.1519, 0.0969, 0.7329], ["K", "2i", 0.3543, 0.7923, 0.3944], ["K", "2i", 0.4301, 0.8399, 0.118], ["K", "2i", 0.4754, 0.4287, 0.7754], ["O", "2i", 0.1856, 0.7372, 0.2454], ["O", "2i", 0.3149, 0.2614, 0.7559]], "relaxed_in": "r²SCAN+rVV10", "starting_structure": "a calculated one from the Alexandria database"}, "ground_state": {"method": "r²SCAN+rVV10", "program": "dft", "energy_above_hull_meV_per_atom": 46}, "notes_on_the_results": {"notes": ["By their coarse meshes of k-points, the list's energies can be several meV off.", "The crystal's relaxation began in space group Ibam with 18 atoms in the primitive cell, and didn't keep that symmetry.", "Spins are parallel out to 5.94 Å, and opposed in all of the O1–Rb pairs at 5.96 Å and in none at 6.07 Å. Each spin is spread over several atoms or lies between them. The spin density's absolute value adds up to 1.16 μB per formula unit, and the moments within atomic spheres, without their signs, to 0.02. The state that counts as parallel spins has a net moment of 0.59 μB per formula unit, though part of that state's own spin density is opposed, so that its absolute value adds up to 0.82. DFT often gives a metal weak moments that the real one lacks, so this one's may not be real.", "This is the lowest state found from 15 collinear starts. The list's distances and energies, per magnetic atom, are from rougher runs with fewer k-points, on the structure relaxed from parallel spins. The order that ends lowest has none of K–K at 4.32 Å, none of K–O at 5.56 Å, half of O–Rb at 6.03 Å and none at 6.21 Å opposed. With the two compared states relaxed and with the full k-points, this state lies 15.7 meV per magnetic atom below parallel spins. Most of the moment lies outside the spheres of the atoms that count as magnetic, so these energies aren't couplings between those atoms' spins. The list leaves out the starts that lost their opposed spins, or that were compared only on other k-points, and some higher states. The atoms that count as magnetic here are all of the Rb, 1/6 of the K and half of the O."]}}